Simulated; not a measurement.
{"formula": "NaNbS2", "space_group": "P6_3/mmc", "property": "electronic permittivity and Born charges", "method": {"name": "HSE06 perturbation theory, with the ions held, on the structure from r²SCAN", "program": "dft", "known_error": "In our tests of HSE06 on 19 crystals without moments, the electronic permittivity was typically 2% from the measured one, and at worst 35% too low."}, "notes": ["The indices and the reflectance, at normal incidence, hold well below the gap and above the vibrations, and the polarisability is by Clausius and Mossotti's relation. A single permittivity is a mean over directions, and the single index and the reflectance follow from the mean electronic permittivity. The principal indices are listed lowest first, and the birefringence is their spread.", "Tensors have x along a and y in the plane of a and b, and a Born tensor is that of the atom at its site's listed position, with a row for each direction of the field.", "The structure's stability wasn't tested in HSE06."], "caution": "Some of these results are doubtful; see the notes after them.", "structure": {"cell": {"a": 3.416, "c": 14.148}, "sites": [["Na", "2a", 0, 0, 0], ["Nb", "2b", 0, 0, 0.25], ["S", "4f", "1/3", "2/3", 0.1402]], "relaxed_in": "r²SCAN", "starting_structure": "a measured one from the Crystallography Open Database"}, "values": {"electronic_permittivity": 10.5, "refractive_index": 3.23, "principal_refractive_indices": [2.255, 3.626, 3.626], "birefringence": 1.371, "reflectance_below_the_gap": 0.278, "electronic_polarisability_Å3_per_formula_unit": 13.0, "electronic_permittivity_tensor": [[13.1, 0, 0], [0, 13.1, 0], [0, 0, 5.08]], "born_charges_e": [{"site": "Na", "mean": 1.24, "tensor": [[0.92, 0, 0], [0, 0.92, 0], [0, 0, 1.88]]}, {"site": "Nb", "mean": -0.16, "tensor": [[-0.26, 0, 0], [0, -0.26, 0], [0, 0, 0.05]]}, {"site": "S", "mean": -0.54, "tensor": [[-0.33, 0, 0], [0, -0.33, 0], [0, 0, -0.97]]}]}, "ground_state": {"method": "r²SCAN", "program": "dft", "energy_above_hull_meV_per_atom": 0, "magnetic_order": "none"}, "notes_on_the_results": {"notes": ["Where the gap without exact exchange is narrow or closed, as it is here, HSE06's electronic permittivity can be far off.", "The remaining notes are on the crystal's structure and ground state.", "At its size, the gap in r²SCAN is typically 20 to 40% too narrow, by our tests, and can be under half the real one."]}, "run_times": {"this_property": ["HSE06 single point (8 atoms, 50 k-points): 6 s on 16 vCPUs (AMD EPYC).", "HSE06 DFPT permittivity and Born charges with their ground state (8 atoms, 50 k-points, 128-point k-mesh for the field's response in a reduced basis, 1,024-point k-mesh for the sum of the electric susceptibility, 16-point k-mesh for the exact exchange in that response): 11 min on 16 vCPUs (AMD EPYC).", "Together these used 2.9 vCPU-hours."]}}